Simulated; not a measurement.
{"formula": "SmPd2Al3", "space_group": "P6/mmm", "property": "shifts of the vibrations at Γ with pressure", "method": {"name": "harmonic modes at Γ, from force constants by perturbation theory in r²SCAN, in cells with 2% less and more volume, with the shape and atoms relaxed", "program": "Our DFT code, with our own scripts for the modes and their slopes", "known_error": "In our only test on a metal, Sb, the slope was nearly twice the measured one, while in 14 insulators without moments, half of 62 measured slopes, all under 10 cm⁻¹ per GPa, were met within 0.4."}, "notes": ["A Grüneisen parameter is −d ln ν/d ln V, and a slope is that times the frequency over the bulk modulus, both at zero pressure and 0 K.", "In our tests, two codes' Grüneisen parameters differed by up to 0.15 for lines above 170 cm⁻¹, and mostly by up to 0.4 for those from 90 to 150, and none under 90 was compared. For a line near 90 cm⁻¹ that pressure softens fast, they were −5.9 and −4.4.", "In our tests on 20 non-magnetic metals in r²SCAN, 1.5 times the k-points along each axis changed the highest line's Grüneisen parameter by 3% or less in 18, and by 10 and 14% in the other two.", "The k-points can move a metal's low modes far: in our tests a denser mesh raised one by half in one metal, and made a large imaginary one real in another.", "Our tests of these vibrations against measurement had no crystal with a partly filled 4f shell in the core.", "The remaining notes are on the crystal's structure and ground state.", "Sm is calculated as trivalent, with its 4f electrons held in the core, so their moment and levels are left out. Its PAW file is pslibrary's, regenerated with an added f projector that was set by agreement with VASP."], "caution": "Some of these results are doubtful; see the notes after them.", "values": {"highest_mode_slope_cm-1_per_GPa": 6.7, "highest_mode_gruneisen_parameter": 1.84, "least_gruneisen_parameter_of_modes_from_50_cm-1": -0.2, "modes": [{"frequency_cm-1": 118, "symmetry": "A2u", "allowed_in": "infrared", "gruneisen_parameter": 1.4, "slope_cm-1_per_GPa": 1.3, "kinetic_energy_and_motion": "Sm 65%, Pd 32%"}, {"frequency_cm-1": 127, "symmetry": "E2g", "allowed_in": "Raman", "gruneisen_parameter": 2.1, "slope_cm-1_per_GPa": 2.2, "kinetic_energy_and_motion": "Pd 100%"}, {"frequency_cm-1": 130, "symmetry": "E1u", "allowed_in": "infrared", "gruneisen_parameter": 2.1, "slope_cm-1_per_GPa": 2.3, "kinetic_energy_and_motion": "Pd 47%, Sm 47%"}, {"frequency_cm-1": 141, "symmetry": "B1g", "allowed_in": "neither Raman nor infrared", "gruneisen_parameter": 2.3, "slope_cm-1_per_GPa": 2.7, "kinetic_energy_and_motion": "Pd 100%"}, {"frequency_cm-1": 149, "symmetry": "B1u", "allowed_in": "neither Raman nor infrared", "gruneisen_parameter": -0.2, "slope_cm-1_per_GPa": -0.3, "kinetic_energy_and_motion": "Al 100%"}, {"frequency_cm-1": 157, "symmetry": "E1u", "allowed_in": "infrared", "gruneisen_parameter": 1.8, "slope_cm-1_per_GPa": 2.3, "kinetic_energy_and_motion": "Al 78%, Sm 19%"}, {"frequency_cm-1": 262, "symmetry": "E2u", "allowed_in": "neither Raman nor infrared", "gruneisen_parameter": 1.84, "slope_cm-1_per_GPa": 4.0, "kinetic_energy_and_motion": "Al 100%"}, {"frequency_cm-1": 286, "symmetry": "A2u", "allowed_in": "infrared", "gruneisen_parameter": 2.19, "slope_cm-1_per_GPa": 5.2, "kinetic_energy_and_motion": "Al 78%, Pd 20%"}, {"frequency_cm-1": 311, "symmetry": "E1u", "allowed_in": "infrared", "gruneisen_parameter": 1.87, "slope_cm-1_per_GPa": 4.8, "kinetic_energy_and_motion": "Al 97%"}, {"frequency_cm-1": 437, "symmetry": "B2u", "allowed_in": "neither Raman nor infrared", "gruneisen_parameter": 1.84, "slope_cm-1_per_GPa": 6.7, "kinetic_energy_and_motion": "Al 100%"}], "bulk_modulus_GPa": 120, "percent_change_of_axes_for_1_percent_of_volume": {"a": 0.38, "c": 0.25}}, "structure": {"cell": {"a": 5.409, "c": 4.213}, "sites": [["Sm", "1a", 0, 0, 0], ["Pd", "2c", "1/3", "2/3", 0], ["Al", "3g", 0.5, 0, 0.5]], "relaxed_in": "r²SCAN", "starting_structure": "a measured one from the Crystallography Open Database"}, "ground_state": {"method": "r²SCAN", "program": "our DFT code", "energy_above_hull_meV_per_atom": 0, "magnetic_order_without_4f_moments": "none"}, "notes_on_the_results": {"notes": ["If it's really a metal, free electrons largely hide the infrared lines.", "A separate calculation of its harmonic spectrum, by frozen waves, found no imaginary mode at its own wavevectors."]}, "run_times": {"this_property": ["Our DFT code, r²SCAN relaxation in a fixed cell, 4 runs (6 atoms, 972 k-points, 1 step): 4 to 16 s each on 16 vCPUs, summing to 35 s.", "Our DFT code, r²SCAN relaxation in a fixed cell (6 atoms, 972 k-points, 1 step): 16 s on 4 vCPUs (Intel Xeon).", "Our DFT code, r²SCAN DFPT Γ-point phonons with their ground state, 3 runs (6 atoms, 972 k-points): 91 s to 4.3 min each on 16 vCPUs, summing to 9.8 min.", "Together these used 2.8 vCPU-hours."]}}